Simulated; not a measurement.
{"formula": "AgCu2MnS4", "space_group": "I-42m", "property": "phonon spectrum", "method": {"name": "harmonic phonons by finite displacements in r²SCAN", "program": "The DFT code for the forces and phonopy 4.13 for the dynamical matrices, with our own scripts for the force constants, their interpolation and the sums", "known_error": "In our tests on crystals that r²SCAN makes magnetic metals, the highest optical frequency at Γ, without any longitudinal shift, was typically 4% from the measured one and at worst 19% (12 crystals), but it gave a stable ferromagnet (hcp Co) a large imaginary mode in two programs. Those tests had phonopy's usual interpolation, and not this one, which hasn't been tested against measurement. It's least sure for the softest sound waves, which it can make too stiff or too soft, and so for the displacements, above all in layers, chains or molecules."}, "notes": ["The force constants are from frozen waves at 4 distinct wavevectors, on a superlattice that is at least 10 Å across.", "The electrons are smeared by 0.15 eV, which weakens any anomaly that comes from the Fermi surface.", "The sums over the modes are given whether or not the crystal survives to each temperature, and leave out anharmonicity, thermal expansion, the electrons' part and the spins' part.", "The forces are those of its calculated ferrimagnetic order at 0 K.", "The k-points can move a metal's low modes far: in our tests a denser mesh raised one by half in one metal, and made a large imaginary one real in another.", "An instability that the Fermi surface causes between the calculated wavevectors could be missed, as could a weak one to a uniform strain.", "The Debye temperature is that of a Debye spectrum with the same mean frequency, and can lie far from the usual one, which rests on the sound waves.", "Wavevectors q are in the reciprocal axes of the conventional cell.", "The remaining notes are on the crystal's structure and ground state.", "Without a U, r²SCAN can turn an insulating sulfide or selenide with moments into a metal, as r²SCAN did GaV₄S₈ in our tests, though most such metals had no gap in HSE06 either.", "r²SCAN can give a metal moments that are too large, or that the real one lacks, and can choose the wrong order."], "structure": {"cell": {"a": 5.406, "c": 10.382}, "sites": [["Ag", "2a", 0, 0, 0], ["Cu", "4d", 0, 0.5, 0.25], ["Mn", "2b", 0, 0, 0.5], ["S", "8i", 0.2276, 0.2276, 0.3658]], "relaxed_in": "r²SCAN", "starting_structure": "a calculated one from the Alexandria database"}, "values": {"has_imaginary_modes": false, "highest_frequency_cm-1": 373, "optical_frequencies_at_gamma_cm-1": [52, 52, 55, 72, 94, 94, 165, 165, 174, 231, 236, 236, 237, 268, 278, 278, 286, 287, 355, 357, 357], "frequencies_at_zone_boundary_cm-1": {"q = (1/2, 0, 1/2)": [39, 42, 48, 66, 71, 82, 84, 85, 123, 150, 158, 167, 222, 233, 237, 238, 242, 280, 282, 284, 284, 354, 359, 364], "q = (0, 0, 1)": [39, 39, 60, 61, 61, 64, 91, 91, 117, 145, 172, 172, 221, 221, 238, 238, 257, 273, 273, 280, 289, 358, 358, 370], "q = (1/2, 1/2, 0)": [41, 41, 53, 55, 59, 64, 72, 97, 143, 145, 148, 179, 228, 232, 234, 237, 274, 278, 283, 283, 294, 353, 358, 373]}, "dispersion_cm-1": {"(ζ, 0, 0)": {"ζ = 0": [0, 0, 0, 52, 52, 55, 72, 94, 94, 165, 165, 174, 231, 236, 236, 237, 268, 278, 278, 286, 287, 355, 357, 357], "ζ = 1/4*": [28, 33, 46, 56, 63, 70, 77, 90, 93, 159, 161, 173, 225, 231, 238, 239, 261, 277, 281, 285, 288, 354, 358, 360], "ζ = 1/2*": [43, 44, 45, 64, 69, 84, 85, 88, 121, 152, 154, 169, 222, 233, 236, 239, 246, 277, 280, 284, 287, 353, 360, 365], "ζ = 3/4*": [42, 43, 55, 64, 65, 70, 82, 92, 130, 148, 163, 169, 223, 226, 237, 238, 249, 275, 278, 279, 287, 356, 359, 368], "ζ = 1": [39, 39, 60, 61, 61, 64, 91, 91, 117, 145, 172, 172, 221, 221, 238, 238, 257, 273, 273, 280, 289, 358, 358, 370]}, "(ζ, ζ, 0)": {"ζ = 0": [0, 0, 0, 52, 52, 55, 72, 94, 94, 165, 165, 174, 231, 236, 236, 237, 268, 278, 278, 286, 287, 355, 357, 357], "ζ = 1/8*": [18, 22, 46, 49, 60, 61, 74, 92, 94, 161, 164, 173, 228, 234, 234, 240, 266, 277, 280, 285, 288, 354, 356, 359], "ζ = 1/4*": [33, 37, 47, 53, 65, 77, 85, 94, 100, 152, 159, 175, 226, 230, 232, 241, 267, 276, 281, 283, 290, 353, 356, 365], "ζ = 3/8*": [40, 43, 51, 54, 64, 72, 74, 96, 130, 144, 154, 177, 229, 229, 233, 239, 275, 275, 279, 286, 293, 354, 357, 370], "ζ = 1/2": [41, 41, 53, 55, 59, 64, 72, 97, 143, 145, 148, 179, 228, 232, 234, 237, 274, 278, 283, 283, 294, 353, 358, 373]}, "(0, 0, ζ)": {"ζ = 0": [0, 0, 0, 52, 52, 55, 72, 94, 94, 165, 165, 174, 231, 236, 236, 237, 268, 278, 278, 286, 287, 355, 357, 357], "ζ = 1/4*": [16, 16, 31, 53, 53, 57, 72, 93, 93, 166, 166, 172, 227, 236, 236, 241, 263, 277, 277, 285, 288, 357, 357, 358], "ζ = 1/2*": [29, 29, 55, 55, 55, 60, 79, 92, 92, 166, 169, 169, 222, 237, 237, 241, 255, 276, 276, 282, 289, 357, 357, 363], "ζ = 3/4*": [37, 37, 59, 59, 60, 63, 92, 92, 101, 155, 171, 171, 219, 229, 238, 238, 256, 274, 274, 280, 289, 358, 358, 368], "ζ = 1": [39, 39, 60, 61, 61, 64, 91, 91, 117, 145, 172, 172, 221, 221, 238, 238, 257, 273, 273, 280, 289, 358, 358, 370]}}, "density_of_states": {"bin_width_cm-1": 20, "percent_of_modes": [0, 3, 12, 11, 8, 1, 2, 7, 6, 0, 0, 14, 5, 9, 9, 0, 0, 8, 4]}, "mean_frequency_cm-1": 187, "mean_frequency_by_element_cm-1": {"Ag": 77, "Cu": 129, "Mn": 204, "S": 239}, "debye_temperature_of_the_mean_frequency_K": 359, "widest_gap_cm-1": 59, "branch_groups": [{"branches": 12, "range_cm-1": [0, 179], "kinetic_energy_percent": {"Cu": 41, "Ag": 23, "S": 21, "Mn": 16}}, {"branches": 9, "range_cm-1": [219, 294], "kinetic_energy_percent": {"S": 84, "Cu": 12}}, {"branches": 3, "range_cm-1": [353, 373], "kinetic_energy_percent": {"S": 65, "Mn": 35}}], "zero_point_energy_meV_per_atom": 34.8, "vibrational_free_energy_meV_per_atom": {"50 K": 34, "100 K": 29, "200 K": 9, "298 K": -22, "600 K": -158, "1000 K": -397}, "vibrational_entropy_J_per_K_mol_atoms": {"50 K": 5.4, "100 K": 13.0, "200 K": 25.4, "298 K": 34.2, "600 K": 50.8, "1000 K": 63.4}, "isochoric_heat_capacity_J_per_K_mol_atoms": {"50 K": 7.8, "100 K": 14.4, "200 K": 20.9, "298 K": 22.9, "600 K": 24.4, "1000 K": 24.7}, "isochoric_specific_heat_at_298_K_J_per_g_K": 0.438, "mean_on_site_force_constant_N_per_m": {"Ag": 58, "Cu": 84, "Mn": 182, "S": 123}, "rms_displacement_along_one_axis_at_298_K_Å": {"Ag": 0.166, "Cu": 0.141, "Mn": 0.117, "S": 0.127}, "rms_displacement_along_one_axis_at_0_K_Å": {"Ag": 0.054, "Cu": 0.054, "Mn": 0.049, "S": 0.056}, "rms_displacement_by_axis_at_298_K_Å": {"Ag": {"c": 0.161, "perpendicular to c": 0.168}, "Cu": {"c": 0.162, "perpendicular to c": 0.129}, "Mn": {"c": 0.109, "perpendicular to c": 0.12}, "S": {"c": 0.134, "perpendicular to c": 0.124}}}, "ground_state": {"method": "r²SCAN", "program": "dft", "energy_above_hull_meV_per_atom": 66, "magnetic_order": "ferrimagnetic"}, "notes_on_the_results": {"notes": ["For the interpolation, each force constant is shared among its pair's periodic images, with weights that fall as the seventh power of their distance, and the shares are then adjusted to meet Born and Huang's conditions of rotational invariance and zero stress. That leaves the modes at the superlattice's own wavevectors as they were calculated.", "The zone's boundary is listed only where a wave doubles the cell. The softest mode there has 39% of its kinetic energy on Ag, 28% on Cu and 23% on S. Ag moves furthest.", "The dispersion's lines are in the reciprocal axes of the conventional cell, and run from Γ up to the wave that doubles the primitive cell. A point with * is interpolated, which is least sure for the lowest branches, and can make a real mode imaginary, or an imaginary one real."]}, "run_times": {"this_property": ["r²SCAN single point (8 atoms, 600 k-points, spin-polarised): 50 s on 4 vCPUs (AMD EPYC).", "r²SCAN single point, 34 runs (spin-polarised): from 37 s (8 atoms, 600 k-points) to 2.4 min (16 atoms, 300 k-points) on 16 vCPUs (AMD EPYC), summing to 51 min.", "phonopy, phonon spectrum and thermal properties from given force constants (8 atoms): 2 s on 4 vCPUs (AMD EPYC).", "phonopy, phonon spectrum and thermal properties from given force constants (8 atoms): 1 s on 1 vCPU (Intel Xeon).", "phonopy, phonon density of states from given force constants (8 atoms): 1 s on 1 vCPU (Intel Xeon).", "phonopy, phonon dispersion from given force constants (8 atoms): 1 s on 1 vCPU (Intel Xeon).", "Together these used 14 vCPU-hours."]}}